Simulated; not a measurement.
{"material": "amorphous Ge₂₄Se₇₆", "family": "infrared chalcogenide glasses", "design": {"base": "Se", "second": "Ge", "second_percent": 24, "third": null, "third_percent": 0, "fourth": null, "fourth_percent": 0}, "nominal_atomic_percent": {"Ge": 24.0, "Se": 76.0}, "method": "One cell of this glass, which learned potentials quenched from the melt and DFT then relaxed. One cell's values scatter about the glass's. The melts were cooled under a load, which was chosen to bring six trial glasses near their measured densities. So fast a quench leaves more disorder than a real glass has, and the composition may really crystallise or unmix. VASP then calculated the cells in r²SCAN+rVV10 at one k-point, without spin. A cell counts as relaxed if no force is over 0.15 eV/Å. A learned potential proposes how the ions follow a strain or a field, and directions in which it slides are pinned. That can leave one cell's modulus a fifth too high. The moduli are Voigt's averages, an upper bound. Neighbours are counted within 0.4 Å of the sum of their covalent radii but not across four-membered rings, and their means are over the atoms. The mean bond length averages each kind of bond's median. The formation energy is from the elements' crystals and molecules, whose runs had their own cutoff and k-meshes, with no correction. The electrons' responses are plain r²SCAN's. The spectrum is of independent electrons on a finer mesh, with the empty bands raised by HSE06's shift. Tauc's line is fitted where α is 100,000 to 400,000 per cm. The index is at 1550 nm, from that spectrum alone. The index leaves out the defects' absorption, below the Tauc gap or under 0.25 eV in r²SCAN. A nearly gapless cell's index can be a fifth from the others'.", "check_against_measurements": {"summary": "Against measurements on chalcogenide films and glasses, this method's mean error, and its root-mean-square error in a change, were: density 3% low and 4% (32 cases, and 1 with no value); Young's modulus 14% low and 20% (32 cases); index 7% high and 11% (18 cases); dielectric constant κ 4% high and 24% (8 cases, and 2 with no value); Tauc gap 22% low and 29% (27 cases). Over amorphous materials of all sorts, they were 1% high and 2% for 50 bond lengths, and 1% high and 13% for 53 coordination numbers. Between like materials the Tauc gap did no better than predicting no change. There were too few cases to judge dielectric constant κ. No formation energy or thermal conductivity was compared.", "properties": {"density": {"bar": "met", "least_change_taken_as_resolved": "10%"}, "Young's modulus": {"bar": "missed, with an error in a change of 20%, against a bar of 13% and 44% for predicting no change", "least_change_taken_as_resolved": "22%"}, "refractive index": {"bar": "missed, with an error in a change of 11%, against a bar of 3.5% and 22% for predicting no change", "least_change_taken_as_resolved": "13%"}, "mean bond length": {"bar": "missed, with an error in a change of 2.7% among films, against a bar of 2% and 22% for predicting no change", "least_change_taken_as_resolved": "4%"}, "mean coordination number": {"bar": "missed, with an error in a change of 13% (15% among films), against a bar of 10% and 69% for predicting no change", "least_change_taken_as_resolved": "17%"}}, "failed": {"Tauc gap, between like materials": "an error in a change of 29%, against a bar of 9% and 24% for predicting no change"}}, "atoms_in_the_cell": {"Ge": 24, "Se": 76}, "density_g_per_cm3": 4.032, "youngs_modulus_gpa": 13.205, "mean_coordination": 2.48, "mean_bond_length_angstrom": 2.372, "formation_energy_ev_per_atom": -0.143, "static_dielectric_constant": 7.15, "refractive_index": 2.367, "tauc_gap_ev": 1.927, "bulk_modulus_gpa": 10.135, "shear_modulus_gpa": 5.147, "electronic_dielectric_constant": 5.606, "hse06_gap_between_levels_at_gamma_ev": 2.186, "failures": [], "structure_from_the_learned_potential": {"cubic_cell_side_angstrom": 14.687, "positions_angstrom": {"Ge": [[4.735, 14.257, 4.29], [9.177, 8.916, 4.995], [6.637, 2.33, 2.853], [3.095, 1.736, 1.895], [11.393, 10.076, 0.721], [9.371, 9.404, 8.471], [7.322, 9.031, 11.249], [0.223, 6.829, 10.691], [10.901, 6.94, 2.38], [13.731, 4.389, 12.133], [1.335, 9.195, 8.459], [9.085, 6.077, 7.217], [12.65, 3.931, 0.815], [12.955, 12.927, 13.999], [5.736, 3.265, 14.319], [4.59, 14.274, 11.203], [7.9, 9.048, 1.652], [11.929, 1.533, 13.026], [9.14, 2.821, 5.548], [1.387, 8.36, 5.164], [4.724, 14.105, 7.746], [9.907, 1.03, 8.686], [12.82, 0.564, 6.797], [2.532, 9.232, 2.056]], "Se": [[7.001, 6.544, 13.812], [5.914, 7.201, 11.782], [4.493, 10.528, 1.872], [11.875, 5.006, 13.508], [0.782, 2.169, 2.246], [4.927, 12.017, 5.02], [12.373, 1.374, 4.601], [3.061, 2.792, 10.273], [7.667, 7.272, 5.737], [5.278, 5.523, 0.341], [5.592, 6.123, 8.259], [12.202, 7.852, 0.658], [0.356, 4.143, 0.972], [10.701, 7.447, 8.258], [7.619, 5.3, 8.975], [6.177, 3.339, 11.995], [2.972, 4.573, 6.024], [2.231, 7.294, 9.584], [9.016, 1.141, 10.905], [4.032, 4.327, 11.713], [6.893, 0.06, 3.44], [11.854, 1.706, 0.712], [10.215, 10.555, 10.379], [4.687, 4.017, 7.445], [13.45, 8.703, 10.513], [14.113, 2.083, 12.242], [4.066, 0.96, 6.086], [9.649, 10.663, 6.514], [11.59, 4.711, 2.808], [6.38, 10.799, 12.528], [3.788, 1.868, 14.342], [7.035, 9.251, 8.908], [12.258, 13.071, 7.518], [2.752, 13.076, 8.658], [3.557, 8.21, 6.146], [3.02, 6.945, 2.652], [2.537, 0.826, 11.455], [3.98, 12.089, 10.428], [1.017, 2.207, 8.095], [10.091, 1.031, 4.282], [0.294, 13.544, 12.916], [3.027, 14.17, 2.663], [12.35, 11.209, 2.57], [9.645, 8.653, 11.646], [2.088, 12.696, 14.155], [11.347, 8.263, 4.297], [12.559, 13.37, 1.635], [0.87, 5.776, 12.73], [0.234, 10.491, 10.113], [7.664, 2.454, 0.71], [2.491, 10.54, 13.342], [5.709, 8.837, 0.682], [9.97, 13.464, 7.888], [4.436, 3.193, 3.167], [3.161, 10.214, 7.362], [14.411, 8.53, 6.83], [7.813, 10.274, 3.648], [6.28, 12.568, 6.868], [13.314, 5.214, 9.954], [12.058, 1.987, 8.561], [5.868, 0.56, 9.454], [10.621, 4.577, 6.191], [1.226, 9.186, 0.043], [10.241, 2.87, 11.963], [0.472, 0.603, 6.458], [7.604, 12.772, 11.961], [0.993, 6.495, 3.749], [7.546, 3.99, 4.268], [11.401, 13.99, 12.538], [1.245, 10.257, 3.757], [0.924, 4.358, 7.233], [8.073, 1.946, 7.457], [9.117, 10.382, 0.125], [6.066, 14.132, 13.074], [12.543, 10.685, 13.447], [8.577, 6.78, 1.944]]}}, "structure_relaxed_by_dft": {"cubic_cell_side_angstrom": 14.721, "positions_angstrom": {"Ge": [[4.72, 14.326, 4.319], [9.23, 8.916, 5.012], [6.603, 2.416, 2.881], [3.09, 1.775, 1.854], [11.378, 10.086, 0.71], [9.425, 9.427, 8.513], [7.317, 9.083, 11.287], [0.315, 6.839, 10.776], [10.908, 6.943, 2.345], [13.826, 4.374, 12.187], [1.44, 9.148, 8.496], [9.065, 6.109, 7.252], [12.676, 3.918, 0.803], [13.001, 12.945, 14.026], [5.739, 3.284, 14.31], [4.622, 14.27, 11.244], [7.904, 9.074, 1.681], [11.967, 1.52, 13.034], [9.086, 2.915, 5.549], [1.452, 8.303, 5.186], [4.686, 14.041, 7.791], [9.846, 1.092, 8.673], [12.764, 0.677, 6.807], [2.547, 9.26, 2.106]], "Se": [[7.06, 6.555, 13.838], [5.966, 7.202, 11.792], [4.506, 10.576, 1.885], [11.926, 4.981, 13.524], [0.768, 2.145, 2.21], [4.972, 12.057, 4.947], [12.323, 1.559, 4.638], [3.182, 2.727, 10.205], [7.648, 7.36, 5.802], [5.315, 5.558, 0.303], [5.59, 6.158, 8.206], [12.156, 7.848, 0.578], [0.351, 4.156, 0.997], [10.711, 7.439, 8.301], [7.604, 5.385, 9.021], [6.262, 3.358, 12.0], [2.925, 4.49, 6.084], [2.335, 7.257, 9.661], [9.019, 1.112, 10.927], [4.129, 4.32, 11.613], [6.904, 0.176, 3.567], [11.885, 1.684, 0.702], [10.313, 10.537, 10.425], [4.77, 4.011, 7.392], [13.567, 8.704, 10.548], [14.193, 2.058, 12.315], [3.939, 0.876, 6.158], [9.768, 10.653, 6.535], [11.597, 4.712, 2.777], [6.366, 10.822, 12.599], [3.762, 1.908, 14.328], [7.074, 9.366, 8.945], [12.14, 13.203, 7.419], [2.746, 13.0, 8.743], [3.655, 8.19, 6.099], [3.116, 6.973, 2.656], [2.583, 0.817, 11.444], [4.013, 12.058, 10.523], [0.982, 2.13, 8.223], [10.047, 1.139, 4.278], [0.304, 13.529, 12.902], [3.049, 14.247, 2.643], [12.399, 11.195, 2.534], [9.643, 8.688, 11.7], [2.103, 12.707, 14.164], [11.394, 8.268, 4.253], [12.518, 13.373, 1.607], [0.923, 5.756, 12.826], [0.332, 10.477, 10.126], [7.634, 2.462, 0.727], [2.469, 10.524, 13.399], [5.703, 8.858, 0.724], [9.837, 13.644, 7.68], [4.387, 3.247, 3.161], [3.245, 10.169, 7.349], [14.543, 8.391, 6.899], [7.854, 10.3, 3.689], [6.262, 12.56, 6.847], [13.416, 5.234, 10.02], [11.996, 2.066, 8.595], [5.908, 0.459, 9.46], [10.602, 4.639, 6.162], [1.184, 9.24, 0.125], [10.247, 2.838, 11.989], [0.39, 0.681, 6.463], [7.628, 12.785, 12.052], [1.048, 6.502, 3.683], [7.511, 4.111, 4.254], [11.444, 14.003, 12.552], [1.267, 10.253, 3.834], [1.003, 4.338, 7.455], [8.015, 2.074, 7.481], [9.096, 10.407, 0.13], [6.089, 14.182, 13.13], [12.538, 10.712, 13.468], [8.565, 6.801, 1.988]]}}, "run_times": ["melt and quench on a learned NEP in LAMMPS, and an anneal on PET-MAD-S 1.6, 6 runs (100 atoms): 842 to 1,371 s each on 4 vCPUs (AMD EPYC).", "r²SCAN+rVV10 relaxation in VASP, 6 runs (100 atoms): 357 to 792 s each on 16 vCPUs (AMD EPYC, Intel Xeon).", "r²SCAN response to a field in VASP, 4 runs (100 atoms): 1,113 to 3,768 s each on 16 vCPUs (AMD EPYC, Intel Xeon).", "r²SCAN+rVV10 force constants in VASP, 4 runs (100 atoms): 443 to 735 s each on 16 vCPUs (AMD EPYC, Intel Xeon).", "r²SCAN+rVV10 elastic constants in VASP, 6 runs (100 atoms): 684 to 1,395 s each on 16 vCPUs (AMD EPYC, Intel Xeon).", "HSE06 levels in VASP, 4 runs (100 atoms): 178 to 234 s each on 16 vCPUs (AMD EPYC, Intel Xeon).", "r²SCAN optical spectrum in VASP, 4 runs (100 atoms): 435 to 684 s each on 16 vCPUs (AMD EPYC, Intel Xeon)."]}